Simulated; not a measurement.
{"formula": "Mn2Ge", "space_group": "P-62m", "property": "Bader charges", "method": {"name": "r²SCAN, with Bader's analysis of the density", "program": "our DFT code", "known_error": "In our tests on over 100 crystals, our DFT code's and VASP's mean charges of an element differed by 0.01 e in the median, and by about 0.3 e at most, in perchlorates, where our DFT code's match a calculation with all the electrons."}, "notes": ["Sites are numbered by element in the order of the structure's list, and are given only where an element's atoms differ by 0.05 e or more.", "A Bader charge is not an oxidation state: in a salt it's usually smaller, and in an alloy it also counts how the atoms share the space.", "Our own script averages the atoms' charges, and gives any maximum of the density on a bond between two like atoms of a non-metal or metalloid to those atoms.", "Electrons between the atoms, as in an electride, count as an atom's unless the density has a maximum there.", "The remaining notes are on the crystal's structure and ground state.", "r²SCAN can give a metal moments that are too large, or that the real one lacks, and can choose the wrong order.", "r²SCAN's large moments on Mn made several metals' volumes over 5% too large in our tests."], "structure": {"cell": {"a": 6.586, "c": 3.379}, "sites": [["Mn", "3f", 0.3984, 0, 0], ["Mn", "3g", 0.7377, 0, 0.5], ["Ge", "1a", 0, 0, 0], ["Ge", "2d", "1/3", "2/3", 0.5]], "relaxed_in": "r²SCAN", "starting_structure": "a calculated one from the Open Quantum Materials Database"}, "values": {"mean_charges_e": {"Mn": 0.45, "Ge": -0.89}, "charges_of_unlike_sites_e": {"Mn1": 0.54, "Mn2": 0.35, "Ge1": -0.94, "Ge2": -0.87}, "mean_basin_volumes_Å3": {"Mn": 12.4, "Ge": 17.6}}, "ground_state": {"method": "r²SCAN", "program": "our DFT code", "energy_above_hull_meV_per_atom": 4, "magnetic_order": "ferromagnetic"}, "run_times": {"this_property": ["Our DFT code, r²SCAN single point with Bader charges (9 atoms, 960 k-points, spin-polarised): 2.6 min on 4 vCPUs (AMD EPYC)."]}}